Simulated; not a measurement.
{"material": "amorphous La₈₃Hf₁₇ oxide", "nominal_atomic_percent": {"Hf": 6.58, "La": 32.11, "O": 61.32}, "how_its_cells_were_made": "The learned potential PET-MAD-S 1.6 cooled 6 melts of about 100 atoms (starting temperature 3500 to 4400 K) at 83 to 260 K/ps, with its pressure corrected to DFT's, to 45% of their starting temperature, and then to 300 K in a few ps. VASP, in r²SCAN+rVV10 without spin, then relaxed each glass's atoms and volume at 0 K. Springs kept the hot anions from pairing. So fast a quench leaves more disorder than a real glass has, and the composition may really crystallise or unmix.", "cell": "Number 3 of 6. One cell's values scatter about the glass's.", "atoms_in_the_cell": {"Hf": 7, "La": 32, "O": 62}, "structure": {"method": "A learned potential's quench, last relaxed in r²SCAN+rVV10 by our DFT code.", "cubic_cell_side_angstrom": 11.721, "positions_angstrom": {"Hf": [[6.27, 9.77, 11.39], [4.96, 1.22, 0.03], [7.82, 8.01, 9.18], [10.15, 2.05, 9.11], [5.73, 11.69, 5.67], [11.28, 3.07, 0.22], [6.49, 5.53, 6.46]], "La": [[2.26, 11.23, 4.83], [6.99, 11.61, 2.68], [3.73, 5.98, 4.05], [10.94, 1.43, 3.49], [9.72, 10.23, 5.86], [6.88, 3.86, 2.52], [8.53, 2.82, 5.8], [9.18, 0.27, 11.6], [5.27, 6.46, 0.62], [2.38, 4.65, 1.0], [0.8, 7.89, 3.2], [9.72, 6.58, 6.46], [5.35, 8.67, 6.63], [3.5, 2.25, 3.06], [4.19, 2.76, 6.71], [3.38, 10.7, 8.79], [11.0, 9.64, 9.49], [3.89, 6.04, 8.6], [1.36, 8.11, 6.56], [0.37, 0.9, 7.08], [3.95, 9.51, 2.37], [8.82, 6.64, 0.38], [0.97, 4.3, 6.03], [7.36, 8.05, 3.46], [10.32, 5.06, 2.98], [1.42, 11.59, 0.41], [10.24, 9.84, 2.22], [7.08, 3.88, 9.69], [7.3, 11.65, 8.65], [2.51, 2.56, 9.83], [2.13, 8.09, 11.31], [11.24, 5.55, 9.57]], "O": [[8.64, 9.89, 3.94], [0.06, 7.52, 10.38], [4.59, 6.45, 6.17], [10.83, 10.46, 11.68], [4.17, 1.09, 4.93], [6.8, 0.26, 11.09], [1.55, 10.07, 10.18], [0.94, 4.16, 10.91], [0.39, 3.7, 2.08], [9.16, 0.25, 2.1], [4.48, 8.68, 0.12], [3.44, 0.39, 10.68], [3.1, 3.84, 4.85], [6.87, 7.73, 11.01], [5.69, 1.05, 7.37], [7.41, 7.16, 5.61], [8.29, 9.79, 10.16], [8.97, 6.44, 9.66], [0.2, 6.26, 7.47], [7.58, 9.52, 1.29], [2.6, 4.18, 7.97], [11.37, 1.29, 1.15], [2.43, 6.78, 1.89], [8.02, 5.93, 2.54], [10.45, 4.6, 5.25], [6.38, 4.19, 5.0], [11.21, 3.16, 7.87], [11.54, 10.86, 3.88], [5.67, 9.95, 9.35], [8.21, 4.83, 7.18], [9.02, 3.13, 3.31], [8.27, 2.24, 8.41], [10.28, 4.86, 0.42], [4.04, 10.54, 6.47], [10.01, 0.1, 8.82], [5.52, 4.42, 7.94], [5.64, 10.18, 4.12], [10.04, 0.97, 5.79], [5.22, 2.62, 10.35], [10.33, 7.46, 2.17], [9.32, 8.58, 7.85], [3.45, 5.9, 10.92], [5.21, 7.49, 2.8], [9.48, 2.67, 10.88], [1.44, 6.24, 4.77], [0.21, 1.71, 10.29], [2.56, 1.19, 7.91], [2.67, 0.04, 2.66], [3.08, 2.33, 0.63], [6.34, 7.11, 8.18], [0.49, 10.28, 7.14], [4.49, 4.59, 2.23], [1.07, 1.73, 5.07], [5.68, 1.88, 1.86], [7.09, 10.41, 6.67], [10.95, 8.18, 5.27], [7.08, 1.09, 4.73], [2.53, 8.89, 4.46], [1.58, 9.41, 1.43], [3.16, 8.21, 8.17], [5.19, 11.02, 1.03], [7.0, 4.9, 0.12]]}}, "density": {"method": "The volume that VASP's r²SCAN+rVV10 gave after the learned potential's quench.", "known_error": "It was 4% from the measured density (root mean square) in 45 oxide glasses and dense films.", "g_per_cm3": 6.89}, "thermal_conductivity": {"method": "Calculated by the harmonic theory of Allen and Feldman, in r²SCAN+rVV10 without spin, by our plane-wave PAW DFT code. That relaxed the cell's atoms again at its volume, to 0.003 eV/Å, and found its force constants by perturbation theory, at 500 eV and Γ. They were interpolated to 4×4×4 wavevectors, with the long-ranged forces of the Born charges. A mode's diffusivity sums its couplings to the others by the heat flux, and we gave that sum's delta function a Gaussian's standard deviation of 0.81 meV, which is four spacings of the lower half of the modes. The modes have Bose–Einstein statistics, and the structure is frozen at every temperature. Anharmonicity, the long free paths of sound waves, any electrons' heat and a film's interfaces are left out.", "known_error": "It usually reads low, and it failed its check on films. For about 55 bulk oxide glasses at room temperature, it gave a median 0.8 of the measured value, and 0.65 to 1.1 for eight in ten. About a quarter of those were measured as diffusivities, which we multiplied by our own heat capacities. For 19 oxide and nitride films the median was 0.8 too, but that range was 0.5 to 1.6, and it predicted the changes between one laboratory's films no better than assuming none. In–Zn and In–Ga–Zn oxides read 0.45 to 0.75, and no oxide of Hf or Zr could be checked. Other temperatures are nearly unchecked, and the cold values can be much lower still, as Si₃N₄'s was at 100 K.", "cautions": ["Some of these results are doubtful; see the notes after them."], "at_300_k_w_per_m_k": 0.767, "along_x_y_and_z_at_300_k_w_per_m_k": [0.714, 0.808, 0.779], "by_temperature_w_per_m_k": {"100 K": 0.455, "150 K": 0.59, "200 K": 0.676, "250 K": 0.731, "300 K": 0.767, "400 K": 0.809, "500 K": 0.83, "600 K": 0.843}, "notes_on_the_results": {"cautions": ["In this cell, some interpolated modes away from Γ are imaginary, and are left out."]}}, "dielectric_response": {"method": "Perturbation theory in r²SCAN+rVV10 by our DFT code, on a shifted 2×2×2 mesh, with the ions' part from the harmonic modes at Γ. One soft mode can dominate that part in a cell.", "known_error": "These weren't themselves checked against measurements. In 356 oxide cells both constants were a median 2% above those of a method in VASP, whose static constant erred by about 25% against measured oxides. That one was 1.6 to 1.8 times too high for five of nine films with much La or Zr, and only 0.4 to 0.6 of the four highest measured constants, those of Nb₂O₅, SrTa₂O₆, LaLuO₃ and a bismuth borate.", "electronic_dielectric_constant": 4.39, "static_dielectric_constant": 28.2, "mean_born_charges_e": {"Hf": 4.65, "La": 4.12, "O": -2.65}}, "notes_on_the_results": {"remarks": ["2 of the 6 melts showed Bragg peaks at first, and ended amorphous only when cooled again, faster."]}, "run_times": ["r²SCAN+rVV10 relaxation, perturbation theory with a field and Allen–Feldman sums in our DFT code (101 atoms): 864 s on 16 vCPUs (AMD EPYC)."]}